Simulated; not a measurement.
{"step": "NH3* → NH2* + H*", "covered_by": "F*, 16 in the cell, or 14.6 a nm²", "face": "Ir(211)", "about": "Part of a network of reactions for the thermal atomic layer deposition of Ir on itself. The slab was cut from the crystal at rev-vdW-DF2's lattice (a = 3.859 Å), and is 8.5 Å thick, with its lowest 50% of atoms held. It has (111) terraces three atoms wide, between (100) steps. In rev-vdW-DF2's tests of this slab with Cl, CO and an adatom, a finer k-mesh than the energies' moved an energy of adsorption by up to 0.008 eV (0.4%), a wider cell (where the site was the same) by 0.009 eV (0.5%), and more held layers by 0.02 eV (1.2%), where the percentages are of those energies' mean size.", "method": "Plane-wave PAW DFT in our DFT code. rev-vdW-DF2 made the structures and vibrations, from starts that learned potentials proposed, and r²SCAN+rVV10, optB88-vdW and RPBE are single points on those structures. optB88-vdW is close kin to rev-vdW-DF2, so their agreement shows little. RPBE has no dispersion, so it binds large fragments too weakly, to the slab and to each other. A star marks what is adsorbed. Energies are electronic, with no zero-point energy unless they say so. PET-MAD ran with D3 dispersion. The slab is Ir72, with its lowest 36 atoms held, in a cell of 1.09 nm² by 25 Å, with a dipole correction. Its k-mesh is 2×2 shifted for structures and 3×3 shifted for energies, which are extrapolated from a Gaussian smearing of 0.2 eV. Each energy had a search for lower electronic states. rev-vdW-DF2's also tested for a magnet, and the other methods have spin only where it found one. In a bond or a structure the slab's atoms are marked (s) and the layer's (l), and z is from the slab's highest atom under the layer alone. Atoms count as bonded within 1.22 times the sum of their covalent radii plus 0.1 Å, and hollows of different stacking aren't told apart. Wavenumbers are with the slab held still, so by the reduced mass the stretch of a bond to one of its atoms is too low, by up to about half where that atom is much the lighter. The layer is held still too, so the stretch of a heavy atom's bond to one of its light atoms can be several times too low. The layer's copies are spectators, and whatever the equation names is added to them. Every structure has that same count, which stay whole on the slab but are arranged anew, and its energy is taken against the layer alone, as its own search arranged it, which needn't be the lowest way. What is added can squeeze the spectators into the rest of a small cell, which can cost more than on a wide face at this coverage. Only a metal atom that is added, bare or in a complex, may bond to spectators, and not if one of its ligands is their like. Any other bond to one counts as another species, and so as another step. Whether such a layer would form, or last at a process's temperature, isn't tested here. Each reactant and product is at its lowest found, in a cell of its own with the whole layer.", "the_layer_alone_in_rev-vdW-DF2": {"copies_by_their_bonds": {"F to 2 Ir": 10, "F to 1 Ir": 6}}, "search": "The learned potential PET-MAD began 18 scans and 40 guesses with the bonds half made, tried tops in 112 further arrangements of the spectators, and refined the lowest. DFT tried 2 of its lowest paths, and a lower one may exist. Moves between sites, of the spectators too, are taken to be faster than the step.", "known_errors": ["Against 15 barriers of small molecules on Ru, Rh, Ir and NiAl, derived from measurements (three are those of functionals that match molecular beams, one of them RPBE), the mean absolute error was 0.41 eV (46% of the mean size) in rev-vdW-DF2, 0.50 (55%) in r²SCAN+rVV10, 0.35 (39%) in optB88-vdW and 0.16 (18%) in RPBE. On average rev-vdW-DF2 put the 7 from the gas 0.56 eV (77%) too low, the 5 splittings on the surface 0.29 eV (31%) too low and the 3 recombinations 0.28 eV (22%) too high. In rev-vdW-DF2, 29 differences between them of over 0.2 eV (0.87 on average) were 58% off, and 86% had the right sign. So rev-vdW-DF2 missed our pass mark (0.2 eV and 25%, with differences under 50% off and 85% right in sign). RPBE met it. Trends between faces are barely tested. No measured case had a halogen, a precursor or a large ligand, or was on Mo or a silicide.", "That check is of clean faces. Among spectators only two values were checked, water's binding among O on Ru and CO's barrier to burning among O on Rh (with 0.44 of a layer, against the measured 0.5), and the mean absolute error was 0.18 eV (20% of the mean size) in rev-vdW-DF2, 0.33 (37%) in r²SCAN+rVV10, 0.18 (21%) in optB88-vdW and 0.27 (30%) in RPBE. These are too few for a pass.", "A lower arrangement may exist. A fragment that is no step's reactant has seldom had such a start.", "Of 161 random states and tops on covered faces, a search twice as long from another seed found one lower by over 0.1 eV for 29 (18%), by 1.12 eV at most, and only a higher one for 25. It found one for 1 of the 2 that had none.", "In 14 random cases with no spin in the narrower cells, VASP's r²SCAN+rVV10 gave the saddles' heights over their two ends within 0.008 eV of this program's on average (1.0% of their mean size), and 0.04 eV at worst."], "outcome": "The top is a saddle that was converged on DFT's forces, with a negative curvature along its mode. DFT relaxations from its two sides gave the structures before and after it. Those could stop at 0.05 eV/Å, so either may be a shelf and no true minimum.", "top_above_the_reactants_eV": {"covered": {"rev-vdW-DF2": 3.23, "r²SCAN+rVV10": 2.73, "optB88-vdW": 3.13, "RPBE": 3.69, "range": "0.96 eV, 30% of their mean size (0.50 eV without RPBE)"}, "clean": {"rev-vdW-DF2": 0.92, "r²SCAN+rVV10": 0.9, "optB88-vdW": 0.96, "RPBE": 0.99}}, "top_above_the_free_molecule_eV": {"covered": {"r²SCAN+rVV10": 0.04, "optB88-vdW": 0.35, "RPBE": 1.52, "signs": "agree"}, "clean": {"rev-vdW-DF2": -0.54, "r²SCAN+rVV10": -0.73, "optB88-vdW": -0.47, "RPBE": 0.04}}, "top_above_the_products_eV": {"covered": {"rev-vdW-DF2": 1.38, "r²SCAN+rVV10": 1.35, "optB88-vdW": 1.25, "RPBE": 1.38, "range": "0.13 eV, 10% of their mean size (0.13 eV without RPBE)"}, "clean": {"rev-vdW-DF2": 1.53, "r²SCAN+rVV10": 1.61, "optB88-vdW": 1.53, "RPBE": 1.52}}, "reaction_energy_eV": {"covered": {"rev-vdW-DF2": 1.85, "r²SCAN+rVV10": 1.37, "optB88-vdW": 1.88, "RPBE": 2.31, "range": "0.94 eV, 51% of their mean size (0.51 eV without RPBE)", "signs": "agree"}, "clean": {"rev-vdW-DF2": -0.61, "r²SCAN+rVV10": -0.71, "optB88-vdW": -0.57, "RPBE": -0.53}}, "rise_of_the_top_from_the_clean_face_eV": {"r²SCAN+rVV10": 0.76, "optB88-vdW": 0.82, "RPBE": 1.48, "signs": "agree"}, "rates": {"about": "By transition-state theory, at kT/h over the highest in free energy of the top and the two sides, with no tunnelling, diffusion or count of equivalent paths. Where two fragments meet, a constant is per site, and is to be multiplied by both coverages. The adsorbate's atoms vibrate harmonically on a rigid slab, with imaginary modes and those under 50 cm⁻¹ raised to that, which understates the entropy of what is loosely bound. They leave out the layer's own vibrations and the entropy of its arrangements.", "°C": [200, 300, 400], "forward": {"rev-vdW-DF2_zero_point_change_to_the_top_eV": -0.18, "rev-vdW-DF2_prefactor_over_the_top_at_300_°C_per_s": "6.9e+12", "log10_rate_constant_per_s": {"rev-vdW-DF2": [-19.8, -14.0, -10.0], "r²SCAN+rVV10": [-14.3, -9.6, -6.2], "optB88-vdW": [-18.6, -13.1, -9.2], "RPBE": [-24.6, -18.0, -13.4], "range": [10.3, 8.4, 7.2], "range_without_RPBE": [5.5, 4.4, 3.8]}}, "backward": {"rev-vdW-DF2_zero_point_change_to_the_top_eV": -0.04, "rev-vdW-DF2_prefactor_over_the_top_at_300_°C_per_s": "8.7e+12", "log10_rate_constant_per_s": {"rev-vdW-DF2": [-1.4, 1.1, 2.9], "r²SCAN+rVV10": [-1.1, 1.4, 3.1], "optB88-vdW": [0.0, 2.3, 3.9], "RPBE": [-1.4, 1.2, 2.9], "range": [1.4, 1.2, 1.0], "range_without_RPBE": [1.4, 1.2, 1.0]}}, "from_the_gas": {"about": "Of an ideal gas that is trapped at every collision, and then either leaves or takes this step, on 15 sites a nm². It assumes a free way to where the path begins, which may be a ready hole in the layer, so the real chance may be orders of magnitude lower.", "collisions_per_site_and_s_at_10_Pa": [20000.0, 18000.0, 16000.0], "log10_chance_per_collision_if_the_way_in_is_free": {"rev-vdW-DF2": [-8.2, -7.4, -6.8], "r²SCAN+rVV10": [-4.0, -4.0, -3.9], "optB88-vdW": [-7.4, -6.8, -6.3], "RPBE": [-19.8, -17.0, -15.0], "range": [15.8, 13.0, 11.1], "range_without_RPBE": [4.2, 3.4, 2.9]}}}, "in_rev-vdW-DF2": {"apart": {"NH3*": "N to 1 Ir", "H*": "H to 1 Ir", "NH2*": "N to 2 Ir"}, "along_the_path": {"before": {"eV_against_the_top_on_the_structures_mesh": -1.25, "parting_N1–H4_Å": 1.03, "bonded": "N to 1 Ir"}, "top": {"eV_against_the_top_on_the_structures_mesh": 0.0, "parting_N1–H4_Å": 1.31, "bonded": "N to 2 Ir; H to 1 Ir"}, "after": {"eV_against_the_top_on_the_structures_mesh": -0.97, "parting_N1–H4_Å": 2.45, "bonded": "N to 2 Ir; H to 1 Ir"}}, "at_the_top": {"bonds_to_the_slab_Å": {"N1–Ir(s)": [2.12, 2.14], "H4–Ir(s)": [1.68]}, "own_bonds_Å": {"N1–H2": 1.03, "N1–H3": 1.04, "N1–H4": 1.31}, "bader_charge_e": 0.25, "bader_charges_e": {"N1": -0.97, "H2": 0.49, "H3": 0.48, "H4": 0.24}, "work_function_eV": {"the_layer_alone": 7.88, "with_it": 7.02}, "wavenumbers_cm-1": "974i 283 331 448 586 842 1070 1149 1457 1906 3121 3275", "to_the_nearest_spectators_Å": ["H3–F(l) 1.93", "H2–F(l) 1.95", "H2–F(l) 2.02"], "structure_Å": "N1 0.00 0.00 1.26; H2 0.09 -1.00 1.50; H3 -0.87 0.46 1.60; H4 0.83 0.59 2.10; Ir(s) -0.06 0.29 -0.86; Ir(s) 1.80 1.04 0.80; F(l) -2.41 1.48 1.05; F(l) 1.73 -1.95 1.04; F(l) -0.66 -2.59 0.49"}}, "notes_on_the_results": {"doubts": ["The top, with the layer, moves an atom of the slab by about 1.11 Å, so it doesn't simply lie on the face as that was cut."]}, "run_times": ["a search for a fragment's layers with the learned potential PET-MAD (98 atoms): 3,313 s on 16 vCPUs (AMD EPYC).", "anneals by molecular dynamics, and relaxations with a learned potential, and not DFT (88 atoms): 56 s on one shared H100.", "relaxations with a learned potential, and not DFT (88 atoms): 1 s on one shared H100.", "rev-vdW-DF2 relaxation of a slab in our DFT code, 5 runs (88 atoms): 73 to 238 s each on 16 vCPUs (AMD EPYC, Intel Xeon).", "rev-vdW-DF2 single point on a slab in our DFT code, with a search for lower electronic states, 3 runs (88 to 92 atoms): 56 to 442 s each on 16 vCPUs (AMD EPYC, Intel Xeon).", "a search for a fragment's poses with the learned potential PET-MAD (76 atoms): 95 s on 16 vCPUs (AMD EPYC).", "a search for a step's saddles with the learned potential PET-MAD, 2 runs (76 to 92 atoms): 374 to 1,973 s each on 16 vCPUs (Intel Xeon).", "a search for a fragment's poses among spectators with the learned potential PET-MAD (92 atoms): 279 s on 16 vCPUs (Intel Xeon).", "rev-vdW-DF2 search for a saddle and its ends in our DFT code, with the learned potential PET-MAD choosing the steps (92 atoms): 996 s on 16 vCPUs (AMD EPYC).", "r²SCAN+rVV10 single point on a slab in our DFT code, with a search for lower electronic states, 2 runs (88 to 92 atoms): 198 to 379 s each on 16 vCPUs (AMD EPYC, Intel Xeon).", "optB88-vdW single point on a slab in our DFT code, with a search for lower electronic states, 2 runs (88 to 92 atoms): 53 to 119 s each on 16 vCPUs (AMD EPYC, Intel Xeon).", "RPBE single point on a slab in our DFT code, with a search for lower electronic states, 2 runs (88 to 92 atoms): 63 to 132 s each on 16 vCPUs (AMD EPYC, Intel Xeon).", "rev-vdW-DF2 force constants of an adsorbate by finite differences in our DFT code (92 atoms): 603 s on 16 vCPUs (AMD EPYC)."]}